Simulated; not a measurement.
{"formula": "MgAg2Ga4", "space_group": "Imm2", "property": "plasma frequency and Fermi velocity", "method": {"name": "r²SCAN", "program": "The DFT code and BoltzTraP2 26.3.1", "known_error": "In our tests on 28 metals, its plasma frequencies missed the measured ones by 13% in the median and were mostly too high, most of all in the magnets Fe and FeSn, at 1.7 and 2.6 times the measured."}, "notes": ["BoltzTraP2 interpolated the bands from 1763 irreducible k-points. The sums over the Fermi surface are at 300 K, without spin–orbit coupling. The plasma frequency is Drude's, unscreened. All electrons are taken to have one mean free path λ, which isn't calculated. Correlations that make electrons heavier are left out."], "caution": "The crystal's structure or ground state is in some doubt; see the notes after the results.", "values": {"plasma_frequency_eV": 8.2, "rms_fermi_velocity_1e5_m_per_s": 11.8, "resistivity_times_mean_free_path_1e-16_ohm_m2": 8.95, "lowest_plasma_frequency_eV": 6.8, "highest_plasma_frequency_eV": 9.01, "resistivity_times_mean_free_path_along_best_axis_1e-16_ohm_m2": 7.67, "resistivity_times_mean_free_path_along_worst_axis_1e-16_ohm_m2": 12.1}, "structure": {"cell": {"a": 5.434, "b": 8.695, "c": 5.527}, "sites": [["Mg", "2a", 0, 0, 0], ["Ag", "2b", 0, 0.5, 0.149], ["Ag", "2b", 0, 0.5, 0.6438], ["Ga", "8e", 0.2356, 0.2243, 0.3834]], "relaxed_in": "r²SCAN", "starting_structure": "a calculated one from the Alexandria database"}, "ground_state": {"method": "r²SCAN", "program": "dft", "energy_above_hull_meV_per_atom": 133, "magnetic_order": "none"}, "notes_on_the_results": {"notes": ["The plasma frequency is 9.01 eV along c, 8.62 along a and 6.80 along b, with a root mean square of 8.20. On their own k-mesh, these sums have 0.34 states per eV and atom at the Fermi level.", "The resistivity times λ is 7.67 × 10⁻¹⁶ Ω m² along c, 8.20 along a and 12.1 along b, with a harmonic mean of 8.95.", "The remaining notes are on the crystal's structure and ground state.", "The crystal's relaxation moved far from the starting structure."]}, "run_times": {"this_property": ["r²SCAN single point with band energies (7 atoms, 7×7×7 k-mesh, bands at 102 k-points): 40 s on 4 vCPUs (Intel Xeon).", "r²SCAN single point with band energies, 6 runs (7 atoms, 7×7×7 k-mesh): from 8 s (bands at 254 k-points) to 47 s (bands at 1,763 k-points) on 16 vCPUs, summing to 2.8 min.", "BoltzTraP2, band interpolation and Boltzmann transport, 4 runs (7 atoms, 6 bands): from 11 s (102 irreducible k-points) to 23 s (1,763 irreducible k-points) on 4 vCPUs (AMD EPYC), summing to 57 s.", "Together these used 51 vCPU-minutes."]}}